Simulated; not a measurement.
{"formula": "Sr2Ru2Si2B", "space_group": "C2/m", "property": "relaxed structure and formation energy", "method": {"name": "r²SCAN", "program": "dft", "known_error": "On alloys and other crystals with few anions or none in our tests, it missed measured formation enthalpies by 0.05 eV per atom and volumes by 1.5% on average. Its competing phases and elements may have used any of our builds. Put on one zero, their energies agreed within 0.13 meV per atom in nine of ten, but about one magnetic run in fifty ended in another state."}, "notes": ["A learned potential took the relaxation's first steps, and DFT finished it. No distortion of lower symmetry was looked for, except any that an order of spins or orbitals brings, so the crystal may be unstable against one.", "The hull is built from a list of measured and predicted phases of these elements, in the same method. Most of those were relaxed by a learned potential and then loosely by DFT, which in a few left the potential's cell as it was.", "In our tests the cohesive energies of 22 transition metals missed by 0.4 eV per atom on average, and a compound carries its elements' errors in proportion.", "The states at the Fermi level are averaged over about 0.1 eV.", "Our list of phases has no other structure of this formula, so none was compared."], "structure": {"cell": {"a": 11.373, "b": 4.269, "c": 7.539, "beta": 128.61}, "sites": [["Sr", "4i", 0.4368, 0, 0.6847], ["Ru", "4i", 0.2017, 0, 0.087], ["Si", "4i", 0.1942, 0, 0.7647], ["B", "2a", 0, 0, 0]], "relaxed_in": "r²SCAN", "before_relaxation": {"source": "a calculated one from the Alexandria database", "space_group": "C2/m", "cell": {"a": 11.43, "b": 4.292, "c": 7.556, "beta": 129.04}, "sites": [["Sr", "4i", 0.4356, 0, 0.6853], ["Ru", "4i", 0.2028, 0, 0.0887], ["Si", "4i", 0.1898, 0, 0.7593], ["B", "2a", 0, 0, 0]]}}, "values": {"formation_energy_eV_per_atom": -0.587, "energy_above_hull_meV_per_atom": 56, "cohesive_energy_eV_per_atom": 5.12, "band_gap_eV": 0.0, "states_at_fermi_level_per_eV_per_atom": 0.41, "unenhanced_sommerfeld_coefficient_mJ_per_K2_per_mol_of_atoms": 0.96, "density_g_per_cm3": 5.16, "volume_Å3_per_atom": 20.43, "magnetic_order": "none", "dimensions_of_bonding": 3, "is_polar": false, "nearest_neighbours_Å": {"Ru–B": 1.95, "Ru–Si": 2.36, "Sr–B": 2.93}, "neighbours": {"Sr": "2 B at 2.93 Å, 6 Si at 3.17 to 3.62 Å and 6 Ru at 3.32 to 3.66 Å", "Ru": "1 B at 1.95 Å, 3 Si (2 at 2.36 and 1 at 2.38 Å), 2 Ru at 3.05 Å and 6 Sr at 3.32 to 3.66 Å", "Si": "3 Ru (2 at 2.36 and 1 at 2.38 Å) and 5 Sr (1 at 3.17, 2 at 3.36 and 2 at 3.46 Å) [1 more Sr at 3.62 Å]", "B": "2 Ru at 1.95 Å (180° apart) and 4 Sr at 2.93 Å [BRu₂Sr₄ octahedron, uneven bonds, angles 85 to 95°]"}, "shortest_distances_of_other_pairs_Å": {"Si–Si": 3.62, "Sr–Sr": 3.85}, "lowest_mixture_of_other_formulas": [{"formula": "SrRuSi", "space_group": "P4/nmm", "share_of_atoms": 0.714, "formation_energy_eV_per_atom": -0.65, "structure_is_from": "OQMD"}, {"formula": "SrB6", "space_group": "Pm-3m", "share_of_atoms": 0.167, "formation_energy_eV_per_atom": -0.527, "structure_is_from": "the Materials Project"}, {"formula": "SrRu2Si2", "space_group": "Fddd", "share_of_atoms": 0.119, "formation_energy_eV_per_atom": -0.759, "structure_is_from": "Alexandria"}], "energy_above_that_mixture_meV_per_atom": 56}, "notes_on_the_results": {"notes": ["The formation energy is relative to fcc Sr (ferromagnetic in r²SCAN, unlike the real metal; the moments lower that metal by about 8 meV per Sr atom), hcp Ru, diamond Si and α-rhombohedral B.", "No lower state came from starting with parallel or opposed spins."]}, "run_times": {"relaxation_and_ground_state": ["The learned potential PET-MAD, first guess at the structure, which DFT may not use (7 atoms): 11 s on 4 vCPUs (AMD EPYC).", "r²SCAN single point, 7 runs (7 atoms): from 11 s (240 k-points, light settings) to 25 s (240 k-points, spin-polarised, light settings) on 4 vCPUs (Intel Xeon), summing to 1.7 min.", "r²SCAN single point, 5 runs: from 8 s (14 atoms, 120 k-points, spin-polarised, light settings) to 14 s (7 atoms, 672 k-points) on 16 vCPUs (Intel Xeon), summing to 52 s.", "r²SCAN relaxation (7 atoms, 288 k-points, 6 steps): 6 s on 16 vCPUs (AMD EPYC).", "r²SCAN single point with band energies (7 atoms, 360 k-points, bands at 429 k-points): 10 s on 16 vCPUs (Intel Xeon).", "Together these used 26 vCPU-minutes."]}}